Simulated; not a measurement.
{"fragment": "SiH3", "formula": "SiH3", "covered_by": "hfac*, 3 in the cell, or 1.7 a nm²", "abbreviations": {"hfac": "hexafluoroacetylacetonate, C5HO2F6"}, "face": "Rh(211)", "about": "Part of a network of reactions for the thermal atomic layer deposition of Rh on itself. The slab was cut from the crystal at rev-vdW-DF2's lattice (a = 3.811 Å), and is 8.4 Å thick, with its lowest 50% of atoms held. It has (111) terraces three atoms wide, between (100) steps. In rev-vdW-DF2's tests of this slab with Cl, CO and an adatom, a finer k-mesh than the energies' moved an energy of adsorption by up to 0.02 eV (1.3%), a wider cell (where the site was the same) by 0.006 eV (0.4%), and more held layers by 0.03 eV (1.7%), where the percentages are of those energies' mean size. The clean slab has no moment in rev-vdW-DF2, but r²SCAN+rVV10 has a magnetic state that is 2 meV an atom lower, which isn't used.", "method": "Plane-wave PAW DFT in our DFT code. rev-vdW-DF2 made the structures and vibrations, from starts that learned potentials proposed, and r²SCAN+rVV10, optB88-vdW and RPBE are single points on those structures. optB88-vdW is close kin to rev-vdW-DF2, so their agreement shows little. RPBE has no dispersion, so it binds large fragments too weakly, to the slab and to each other. A star marks what is adsorbed. Energies are electronic, with no zero-point energy unless they say so. PET-MAD ran with D3 dispersion. The slab is Rh120, with its lowest 60 atoms held, in a cell of 1.78 nm² by 27.5 Å, with a dipole correction. Its k-mesh is 2×2 shifted for structures and 2×2 shifted for energies, which are extrapolated from a Gaussian smearing of 0.2 eV. Each energy had a search for lower electronic states. rev-vdW-DF2's also tested for a magnet, and the other methods have spin only where it found one. In a bond or a structure the slab's atoms are marked (s) and the layer's (l), and z is from the slab's highest atom under the layer alone. Atoms count as bonded within 1.22 times the sum of their covalent radii plus 0.1 Å, and hollows of different stacking aren't told apart. Wavenumbers are with the slab held still, so by the reduced mass the stretch of a bond to one of its atoms is too low, by up to about half where that atom is much the lighter. The layer is held still too, so the stretch of a heavy atom's bond to one of its light atoms can be several times too low. The layer's copies are spectators, and whatever the equation names is added to them. Every structure has that same count, which stay whole on the slab but are arranged anew, and its energy is taken against the layer alone, as its own search arranged it, which needn't be the lowest way. What is added can squeeze the spectators into the rest of a small cell, which can cost more than on a wide face at this coverage. Only a metal atom that is added, bare or in a complex, may bond to spectators, and not if one of its ligands is their like. Any other bond to one counts as another species, and so as another step. Whether such a layer would form, or last at a process's temperature, isn't tested here.", "the_layer_alone_in_rev-vdW-DF2": {"copies_by_their_bonds": {"C to 1 Rh (×2); O to 1 Rh (×2)": 3}}, "known_errors": ["Against 9 binding energies of H, O and small molecules on Ru, Rh and Ir, derived from measurements, the mean absolute error was 0.33 eV (29% of the mean size) in rev-vdW-DF2, 0.49 (43%) in r²SCAN+rVV10, 0.33 (29%) in optB88-vdW and 0.29 (25%) in RPBE. In rev-vdW-DF2, all of them were too strong. RPBE's error is mostly that of NH₃ and two alkanes, which it binds too weakly or not at all. In rev-vdW-DF2, 7 differences between them of over 0.2 eV (0.61 on average) were 25% off, and 100% had the right sign. So rev-vdW-DF2 missed our pass mark (0.2 eV and 25%, with differences under 50% off and 85% right in sign). Trends between faces are barely tested. No measured case had a halogen, a precursor or a large ligand, or was on Mo or a compound.", "That check is of clean faces. Among spectators only two values were checked, water's binding among O on Ru and CO's barrier to burning among O on Rh (with 0.44 of a layer, against the measured 0.5), and the mean absolute error was 0.18 eV (20% of the mean size) in rev-vdW-DF2, 0.33 (37%) in r²SCAN+rVV10, 0.18 (21%) in optB88-vdW and 0.27 (30%) in RPBE. These are too few for a pass.", "A lower arrangement may exist. A fragment that is no step's reactant has seldom had such a start.", "Of 161 random states and tops on covered faces, a search twice as long from another seed found one lower by over 0.1 eV for 29 (18%), by 1.12 eV at most, and only a higher one for 25. It found one for 1 of the 2 that had none.", "In 14 random cases with no spin in the narrower cells, VASP's r²SCAN+rVV10 gave the saddles' heights over their two ends within 0.008 eV of this program's on average (1.0% of their mean size), and 0.04 eV at worst."], "search": "The learned potential PET-MAD relaxed 66 starts, and then 32 changes to the lowest. Some were set aside, as it broke up (17 starts); it bonded to a spectator (9 starts); a spectator broke up (3 starts). Another learned potential relaxed the lowest again. DFT relaxed 4 of the proposed structures.", "reaction": "SiH4(g) → SiH3* + 0.5 H2(g)", "its_energy_eV": {"covered": {"rev-vdW-DF2": -2.45, "r²SCAN+rVV10": -2.77, "optB88-vdW": -2.28, "RPBE": -1.75, "range": "1.02 eV, 44% of their mean size (0.49 eV without RPBE)", "signs": "agree"}, "clean": {"rev-vdW-DF2": -2.49, "r²SCAN+rVV10": -2.86, "optB88-vdW": -2.31, "RPBE": -1.9}}, "rise_from_the_clean_face_eV": {"rev-vdW-DF2": 0.05, "r²SCAN+rVV10": 0.1, "optB88-vdW": 0.03, "RPBE": 0.15, "range": "0.12 eV, of values near zero (0.07 eV without RPBE)", "signs": "too near zero to tell"}, "in_rev-vdW-DF2": {"bonded": "Si to 3 Rh; H to 1 Rh (×2)", "bonded_on_the_clean_face": "Si to 3 Rh; H to 1 Rh (×2)", "bonds_to_the_slab_Å": {"Si1–Rh(s)": [2.3, 2.31, 2.35], "H2–Rh(s)": [1.65], "H4–Rh(s)": [1.66]}, "own_bonds_Å": {"Si1–H2": 1.86, "Si1–H3": 1.49, "Si1–H4": 1.84}, "bader_charge_e": 0.7, "bader_charges_e": {"Si1": 1.77, "H2": -0.23, "H3": -0.59, "H4": -0.24}, "work_function_eV": {"the_layer_alone": 5.8, "with_it": 5.74}, "wavenumbers_cm-1": "198 214 316 341 389 471 517 706 727 1718 1740 2167", "to_the_nearest_spectators_Å": ["H4–O(l) 2.99", "H2–F(l) 3.09", "Si1–F(l) 3.46"], "structure_Å": "Si1 0.00 0.00 1.33; H2 0.84 1.63 1.63; H3 -0.59 -0.10 2.69; H4 1.40 -1.15 1.64; Rh(s) -1.04 -0.23 -0.76; Rh(s) 1.47 -1.17 -0.02; Rh(s) 0.91 1.63 -0.02; O(l) 1.72 -4.10 2.01; F(l) 3.11 2.79 3.37; F(l) -1.96 -2.77 1.99"}, "notes": ["Some of the clean face's values are from a cell of another width."], "doubts": ["Some of these results are doubtful; see the notes after them."], "notes_on_the_results": {"doubts": ["In rev-vdW-DF2 1 of 4 starts of SiH3* didn't stay as they were. The lowest of those became SiH* + 2 H*, 0.21 eV below the given state, which may be short-lived.", "In rev-vdW-DF2 2 of 3 starts of SiH3* on the clean face didn't stay as they were. The lowest of those became SiH* + 2 H*, 1.29 eV below the given state, which may be short-lived."]}, "run_times": ["a search for a fragment's layers with the learned potential PET-MAD (218 atoms): 7,872 s on 16 vCPUs (AMD EPYC).", "anneals by molecular dynamics, and relaxations with a learned potential, and not DFT (162 atoms): 142 s on one shared H100.", "relaxations with a learned potential, and not DFT, 2 runs (162 to 166 atoms): 3 s each on one shared H100.", "rev-vdW-DF2 relaxation of a slab in our DFT code, 9 runs (162 to 166 atoms): 321 to 812 s each on 16 vCPUs (AMD EPYC, Intel Xeon).", "rev-vdW-DF2 single point on a slab in our DFT code, with a search for lower electronic states, 3 runs (162 to 166 atoms): 86 to 1,085 s each on 16 vCPUs (AMD EPYC).", "a search for a fragment's poses with the learned potential PET-MAD (124 atoms): 335 s on 16 vCPUs (Intel Xeon).", "a search for a fragment's poses among spectators with the learned potential PET-MAD (166 atoms): 1,601 s on 16 vCPUs (Intel Xeon).", "r²SCAN+rVV10 single point on a slab in our DFT code, with a search for lower electronic states, 2 runs (162 to 166 atoms): 438 to 538 s each on 16 vCPUs (AMD EPYC).", "optB88-vdW single point on a slab in our DFT code, with a search for lower electronic states, 2 runs (162 to 166 atoms): 111 to 151 s each on 16 vCPUs (AMD EPYC).", "RPBE single point on a slab in our DFT code, with a search for lower electronic states, 2 runs (162 to 166 atoms): 92 to 182 s each on 16 vCPUs (AMD EPYC, Intel Xeon).", "rev-vdW-DF2 force constants of an adsorbate by finite differences in our DFT code (166 atoms): 2,695 s on 16 vCPUs (Intel Xeon)."]}